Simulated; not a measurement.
{"material": "amorphous Si₃N₄ on GaSb", "family": "amorphous insulators on silicon, germanium and other cubic channels", "design": {"channel": "GaSb", "host": "Si", "guest": null, "share": 0.2, "nitrogen": 1}, "what": "one periodic stack of amorphous Si₃N₄ and GaSb(001), with two interfaces", "formula": "Ga48N124Sb40Si87", "method": "A stack is periodic, with two abrupt interfaces on GaSb(001), and has no native oxide, interlayer, hydrogen or fixed charge. Both of the channel's faces end in Ga. The insulator has just enough extra anions to take the electrons of the faces' cut bonds. The insulator was melted and quenched between the faces by the learned potential PET-MAD, with every mass set to 25 u, under restraints that keep the channel whole, its back bonds free of anions, the anions apart and the film unpolarised. Then r²SCAN relaxed it for up to about eight steps at one k-point, with the channel's inner planes held, and lined up the two sides by the potentials at their atoms. The insulator's edges are medians over 4 cells of the glass alone, which PET-MAD quenched and r²SCAN relaxed. They are from PBE0 with 1/ε∞ of exact exchange, in one snapshot of PET-MAD's zero-point and 300 K vibrations. The channel's edges are HSE06's at r²SCAN's lattice, with the valence edge raised as spin–orbit coupling raises r²SCAN's. The code is our DFT code, but for the channel's lattice and spin–orbit shift and the glass's ε∞, which are VASP's.", "check_against_measurements": {"summary": "This method failed its check, against internal photoemission from one group on 12 channels and photoemission from seven groups on silicon. Between channels, a change in the insulator's conduction edge over the channel's valence edge was 0.68 eV off (root mean square), where 0.5 was allowed and predicting no change gives 0.70. A change of insulator was 0.69 eV off for electrons, against 0.64, and 0.87 for holes, against 0.92. Without silica, both were about twice as far off as predicting no change. Against internal photoemission, the conduction edges of insulators other than silica lay 0.5 eV too low on silicon, on average, and 0.5 eV too high on germanium. Barriers for holes were 0.7 eV too high on average, and Al₂O₃'s and HfO₂'s on silicon 0.9 to 2.3 eV too high. Nine of the alloy channels weren't compared, SiGe among them. The channel's gap, which the barrier for electrons subtracts, is unchecked, as are the density, the permittivity and the bonds.", "properties": {}}, "caveats": ["The potential feels no long-range field, and it sets where the ions near the interface end up, and so the interface's dipole. Melting eight pairs again in r²SCAN moved their mean barriers by up to 0.7 eV, and the standard errors leave that out.", "A stack has a gap if r²SCAN gives it over 0.3 eV at its one k-point. The others are averaged in, and the mean is unsound if they are the majority.", "By our own rule, a cell is partly crystallised if its cations' strongest Bragg peak is over half a perfect crystal's. Glassy ones have 0.15 to 0.4 of it, and some lie between.", "The hybrid's gaps of these glasses can miss those of real films by about 2 eV either way. Silica's is 9.9 eV against a measured 8.9 (Afanas'ev and Stesmans, 2000)."], "this_stack": {"electron_barrier_ev": null, "hole_barrier_ev": null, "r2scan_gap_at_one_k_point_ev": 0.01}, "mean_of_all_stacks": {"electron_barrier_ev": null, "hole_barrier_ev": null, "percent_with_a_gap": 40.0}, "partly_crystallised": false, "strongest_bragg_peak_of_the_cations": 0.159, "mean_atom_of_the_channel_faces": {"bonds_to_insulator_anions": 1.75, "bonds_to_insulator_cations": 0.375, "bonds_along_the_face": 0.125, "share_with_under_four_bonds": 0.25}, "largest_force_left_ev_angstrom": 0.087, "quench_ps": 13.8, "structure_from_learned_potential": {"lattice_angstrom": [[12.272, 0.0, 0.0], [0.0, 12.272, 0.0], [0.0, 0.0, 34.214]], "sites_fractional": [["Ga", 0.0248, 0.0315, 0.4392], ["Ga", 0.2839, 0.2819, 0.4456], ["Ga", 0.0236, 0.5368, 0.445], ["Ga", 0.3029, 0.7995, 0.4483], ["Ga", 0.4443, 0.9461, 0.4727], ["Ga", 0.7525, 0.2672, 0.4355], ["Ga", 0.4643, 0.5176, 0.4509], ["Ga", 0.7354, 0.7495, 0.4592], ["Sb", 0.131, 0.3841, 0.4039], ["Sb", 0.3863, 0.119, 0.4102], ["Sb", 0.1313, 0.8744, 0.4037], ["Sb", 0.3762, 0.6454, 0.3991], ["Sb", 0.6132, 0.3961, 0.4029], ["Sb", 0.8737, 0.1261, 0.3975], ["Sb", 0.615, 0.883, 0.4141], ["Sb", 0.8722, 0.6384, 0.4017], ["Ga", 0.0059, 0.2586, 0.3582], ["Ga", 0.2554, 0.0065, 0.3612], ["Ga", 0.0021, 0.7513, 0.3584], ["Ga", 0.2525, 0.5058, 0.3584], ["Ga", 0.4993, 0.2494, 0.3614], ["Ga", 0.743, 0.9909, 0.3601], ["Ga", 0.5123, 0.7606, 0.3592], ["Ga", 0.7552, 0.5056, 0.3592], ["Sb", 0.125, 0.125, 0.3138], ["Sb", 0.375, 0.375, 0.3138], ["Sb", 0.125, 0.625, 0.3138], ["Sb", 0.375, 0.875, 0.3138], ["Sb", 0.625, 0.125, 0.3138], ["Sb", 0.875, 0.375, 0.3138], ["Sb", 0.625, 0.625, 0.3138], ["Sb", 0.875, 0.875, 0.3138], ["Ga", 0.0, 0.0, 0.269], ["Ga", 0.25, 0.25, 0.269], ["Ga", 0.0, 0.5, 0.269], ["Ga", 0.25, 0.75, 0.269], ["Ga", 0.5, 0.0, 0.269], ["Ga", 0.75, 0.25, 0.269], ["Ga", 0.5, 0.5, 0.269], ["Ga", 0.75, 0.75, 0.269], ["Sb", 0.125, 0.375, 0.2242], ["Sb", 0.375, 0.125, 0.2242], ["Sb", 0.125, 0.875, 0.2242], ["Sb", 0.375, 0.625, 0.2242], ["Sb", 0.625, 0.375, 0.2242], ["Sb", 0.875, 0.125, 0.2242], ["Sb", 0.625, 0.875, 0.2242], ["Sb", 0.875, 0.625, 0.2242], ["Ga", 0.0, 0.25, 0.1793], ["Ga", 0.25, 0.0, 0.1793], ["Ga", 0.0, 0.75, 0.1793], ["Ga", 0.25, 0.5, 0.1793], ["Ga", 0.5, 0.25, 0.1793], ["Ga", 0.75, 0.0, 0.1793], ["Ga", 0.5, 0.75, 0.1793], ["Ga", 0.75, 0.5, 0.1793], ["Sb", 0.125, 0.125, 0.1345], ["Sb", 0.375, 0.375, 0.1345], ["Sb", 0.125, 0.625, 0.1345], ["Sb", 0.375, 0.875, 0.1345], ["Sb", 0.625, 0.125, 0.1345], ["Sb", 0.875, 0.375, 0.1345], ["Sb", 0.625, 0.625, 0.1345], ["Sb", 0.875, 0.875, 0.1345], ["Ga", 0.0149, 0.9851, 0.0904], ["Ga", 0.2569, 0.2449, 0.0897], ["Ga", 0.9972, 0.5072, 0.0909], ["Ga", 0.248, 0.7498, 0.0865], ["Ga", 0.4961, 0.0016, 0.0886], ["Ga", 0.7474, 0.2496, 0.0892], ["Ga", 0.5165, 0.4856, 0.0895], ["Ga", 0.7452, 0.7519, 0.0879], ["Sb", 0.1238, 0.3758, 0.051], ["Sb", 0.3891, 0.1388, 0.0428], ["Sb", 0.1285, 0.8782, 0.0351], ["Sb", 0.3802, 0.6061, 0.0486], ["Sb", 0.632, 0.3613, 0.0387], ["Sb", 0.8904, 0.1189, 0.0526], ["Sb", 0.6297, 0.8885, 0.043], ["Sb", 0.8796, 0.6271, 0.0441], ["Ga", 0.0271, 0.2265, 0.0081], ["Ga", 0.2442, 0.0452, 0.9964], ["Ga", 0.9525, 0.7859, 0.995], ["Ga", 0.2698, 0.4583, 0.0047], ["Ga", 0.4789, 0.2824, 0.9791], ["Ga", 0.8057, 0.0137, 0.9955], ["Ga", 0.5009, 0.7427, 0.0103], ["Ga", 0.807, 0.4582, 0.0023], ["N", 0.0721, 0.2195, 0.77], ["Si", 0.6945, 0.9993, 0.8008], ["Si", 0.82, 0.2545, 0.9456], ["N", 0.707, 0.7281, 0.7488], ["N", 0.628, 0.1946, 0.7123], ["N", 0.8239, 0.9505, 0.8121], ["Si", 0.5616, 0.9894, 0.8766], ["N", 0.0885, 0.4294, 0.5666], ["N", 0.1092, 0.0823, 0.4778], ["N", 0.8063, 0.1159, 0.9536], ["Si", 0.7929, 0.9875, 0.6742], ["Si", 0.6087, 0.416, 0.6035], ["N", 0.8013, 0.262, 0.4839], ["N", 0.8032, 0.6694, 0.4982], ["N", 0.49, 0.4975, 0.8336], ["Si", 0.3355, 0.7579, 0.8021], ["Si", 0.3437, 0.8826, 0.6295], ["Si", 0.5703, 0.0934, 0.6786], ["N", 0.923, 0.4731, 0.483], ["N", 0.9159, 0.2647, 0.8244], ["Si", 0.5442, 0.6736, 0.6724], ["Si", 0.1269, 0.8985, 0.8628], ["Si", 0.2221, 0.0449, 0.6312], ["Si", 0.2103, 0.4154, 0.7868], ["N", 0.4489, 0.1114, 0.7038], ["Si", 0.9516, 0.4493, 0.576], ["Si", 0.216, 0.2553, 0.9483], ["N", 0.5179, 0.6581, 0.8805], ["N", 0.7116, 0.3464, 0.8023], ["N", 0.9334, 0.0163, 0.562], ["N", 0.889, 0.5997, 0.8874], ["Si", 0.9346, 0.6189, 0.84], ["N", 0.6366, 0.7201, 0.6385], ["N", 0.6491, 0.9537, 0.6753], ["N", 0.6527, 0.0865, 0.8934], ["N", 0.2827, 0.9575, 0.6664], ["Si", 0.8063, 0.4504, 0.6548], ["Si", 0.499, 0.232, 0.7281], ["N", 0.7053, 0.1425, 0.805], ["Si", 0.2201, 0.1996, 0.5349], ["N", 0.0245, 0.892, 0.6834], ["N", 0.0636, 0.6702, 0.828], ["N", 0.6695, 0.2987, 0.5886], ["Si", 0.1755, 0.5394, 0.5618], ["N", 0.2919, 0.3082, 0.7739], ["N", 0.3989, 0.6369, 0.5661], ["N", 0.712, 0.7198, 0.9215], ["N", 0.1377, 0.6772, 0.559], ["Si", 0.7412, 0.6017, 0.7166], ["Si", 0.5973, 0.5631, 0.8548], ["Si", 0.9475, 0.2151, 0.8703], ["N", 0.0844, 0.2065, 0.8574], ["Si", 0.8828, 0.97, 0.8588], ["N", 0.5996, 0.5316, 0.5734], ["Si", 0.6038, 0.9085, 0.5455], ["N", 0.8111, 0.8981, 0.7137], ["Si", 0.3253, 0.4026, 0.507], ["Si", 0.7599, 0.2261, 0.7076], ["N", 0.9978, 0.9025, 0.8448], ["N", 0.8698, 0.3522, 0.5526], ["N", 0.0926, 0.5354, 0.6765], ["N", 0.7513, 0.5061, 0.9544], ["N", 0.128, 0.3577, 0.9346], ["N", 0.3709, 0.4042, 0.4594], ["Si", 0.4141, 0.3036, 0.578], ["Si", 0.1315, 0.734, 0.5123], ["N", 0.8166, 0.121, 0.6808], ["N", 0.6738, 0.9192, 0.589], ["Si", 0.7999, 0.0021, 0.5873], ["N", 0.2284, 0.4897, 0.7459], ["Si", 0.0074, 0.1204, 0.5869], ["Si", 0.2016, 0.2038, 0.7505], ["N", 0.4341, 0.4012, 0.5417], ["Si", 0.0062, 0.9375, 0.6383], ["Si", 0.0941, 0.7162, 0.7793], ["N", 0.995, 0.827, 0.7646], ["N", 0.2699, 0.1788, 0.9095], ["N", 0.4432, 0.3556, 0.709], ["Si", 0.1002, 0.5117, 0.7256], ["N", 0.2777, 0.07, 0.5268], ["N", 0.1891, 0.7983, 0.8818], ["Si", 0.1312, 0.7406, 0.6052], ["Si", 0.6618, 0.8691, 0.7201], ["Si", 0.865, 0.3638, 0.5031], ["Si", 0.9238, 0.5986, 0.5058], ["N", 0.9168, 0.294, 0.9101], ["N", 0.4664, 0.5931, 0.4995], ["Si", 0.9887, 0.3773, 0.9424], ["N", 0.499, 0.2345, 0.7815], ["N", 0.2987, 0.4488, 0.6738], ["Si", 0.3374, 0.0107, 0.8395], ["Si", 0.7625, 0.473, 0.8041], ["N", 0.485, 0.9655, 0.5309], ["N", 0.6802, 0.8329, 0.5161], ["N", 0.1196, 0.593, 0.8979], ["N", 0.3062, 0.6531, 0.841], ["N", 0.068, 0.864, 0.6003], ["N", 0.9453, 0.7408, 0.9409], ["Si", 0.9854, 0.2742, 0.7343], ["N", 0.8432, 0.5702, 0.6825], ["N", 0.3594, 0.9913, 0.9519], ["N", 0.1041, 0.8789, 0.5201], ["Si", 0.1885, 0.4696, 0.6468], ["Si", 0.899, 0.2168, 0.658], ["N", 0.5807, 0.1177, 0.6329], ["Si", 0.3791, 0.4435, 0.9387], ["N", 0.2058, 0.0075, 0.86], ["N", 0.252, 0.085, 0.7399], ["Si", 0.6461, 0.4316, 0.933], ["N", 0.5979, 0.9433, 0.8322], ["N", 0.0781, 0.0575, 0.6246], ["N", 0.9183, 0.4665, 0.6248], ["N", 0.2439, 0.289, 0.4992], ["N", 0.3702, 0.4533, 0.8887], ["Si", 0.9476, 0.8683, 0.7203], ["Si", 0.9204, 0.8488, 0.8057], ["N", 0.5432, 0.7847, 0.7062], ["Si", 0.3871, 0.1029, 0.9192], ["Si", 0.8223, 0.8143, 0.9335], ["N", 0.0349, 0.6104, 0.7527], ["N", 0.0133, 0.226, 0.687], ["Si", 0.765, 0.5869, 0.9131], ["N", 0.1166, 0.4043, 0.8191], ["N", 0.6893, 0.2954, 0.931], ["Si", 0.3037, 0.3844, 0.7185], ["N", 0.9096, 0.2072, 0.6084], ["Si", 0.393, 0.0497, 0.5591], ["Si", 0.3405, 0.6365, 0.5188], ["N", 0.6006, 0.5868, 0.711], ["Si", 0.7618, 0.6696, 0.7894], ["Si", 0.4306, 0.4391, 0.6618], ["Si", 0.1524, 0.5007, 0.9336], ["Si", 0.4463, 0.375, 0.8538], ["N", 0.1493, 0.1652, 0.979], ["Si", 0.7808, 0.0547, 0.9102], ["N", 0.2545, 0.5202, 0.5211], ["N", 0.7708, 0.6834, 0.5822], ["N", 0.0947, 0.2013, 0.5609], ["Si", 0.7772, 0.7526, 0.5376], ["N", 0.8597, 0.7249, 0.8165], ["Si", 0.4425, 0.8873, 0.942], ["Si", 0.3784, 0.2546, 0.8083], ["N", 0.9018, 0.3273, 0.9808], ["Si", 0.6725, 0.6158, 0.6066], ["N", 0.8124, 0.9195, 0.8996], ["N", 0.933, 0.572, 0.5543], ["N", 0.8493, 0.2429, 0.7472], ["N", 0.2779, 0.2727, 0.5749], ["Si", 0.2064, 0.1481, 0.8649], ["N", 0.827, 0.8722, 0.9795], ["N", 0.3138, 0.9916, 0.5957], ["N", 0.6182, 0.9342, 0.7626], ["N", 0.0027, 0.6752, 0.6234], ["Si", 0.8081, 0.2397, 0.7949], ["N", 0.4724, 0.1729, 0.5672], ["N", 0.2646, 0.7342, 0.496], ["Si", 0.1731, 0.6759, 0.8619], ["Si", 0.486, 0.5354, 0.5461], ["Si", 0.148, 0.2457, 0.6706], ["N", 0.6855, 0.5857, 0.8175], ["N", 0.7351, 0.1194, 0.5706], ["N", 0.3048, 0.1476, 0.8268], ["N", 0.2747, 0.532, 0.955], ["N", 0.222, 0.7542, 0.7767], ["Si", 0.5967, 0.2127, 0.905], ["N", 0.9967, 0.4158, 0.7383], ["N", 0.6876, 0.4929, 0.6346], ["Si", 0.1478, 0.3142, 0.5868], ["Si", 0.5169, 0.8809, 0.7965], ["Si", 0.6058, 0.1685, 0.5904], ["N", 0.0404, 0.6567, 0.4851], ["Si", 0.3125, 0.0717, 0.6964], ["N", 0.5458, 0.8842, 0.9088], ["Si", 0.9926, 0.6229, 0.9206], ["Si", 0.6043, 0.8638, 0.6309], ["N", 0.3283, 0.3319, 0.9686], ["N", 0.8793, 0.0975, 0.877], ["N", 0.2673, 0.7564, 0.6222], ["Si", 0.9704, 0.5714, 0.6546], ["N", 0.446, 0.5913, 0.65], ["N", 0.5148, 0.4281, 0.9514], ["N", 0.7992, 0.5452, 0.7587], ["Si", 0.1689, 0.9983, 0.5077], ["Si", 0.3465, 0.6376, 0.6133], ["N", 0.6734, 0.501, 0.8892], ["N", 0.5566, 0.2776, 0.8607], ["N", 0.1978, 0.2963, 0.7123], ["N", 0.0142, 0.5147, 0.9521], ["N", 0.4776, 0.3734, 0.6193], ["N", 0.1368, 0.3421, 0.6346], ["N", 0.9092, 0.7941, 0.5519], ["Si", 0.5613, 0.6979, 0.7446], ["Si", 0.5716, 0.7453, 0.9159], ["Si", 0.6098, 0.2482, 0.8131], ["N", 0.9006, 0.5001, 0.8153], ["N", 0.4744, 0.7585, 0.9567], ["N", 0.4825, 0.7416, 0.7842], ["Si", 0.9121, 0.6823, 0.5839], ["Si", 0.7983, 0.2478, 0.5776], ["N", 0.4901, 0.1852, 0.9355], ["Si", 0.9395, 0.5144, 0.7666], ["N", 0.4731, 0.852, 0.6252], ["N", 0.8608, 0.9585, 0.6312], ["N", 0.8073, 0.3217, 0.6733], ["Si", 0.0547, 0.2811, 0.815], ["N", 0.2378, 0.5419, 0.608], ["Si", 0.0026, 0.8939, 0.557], ["N", 0.2482, 0.1558, 0.6589], ["N", 0.432, 0.0422, 0.8762], ["N", 0.3824, 0.8981, 0.8133], ["Si", 0.404, 0.5782, 0.8635]]}, "structure_after_r2scan": {"lattice_angstrom": [[12.272, 0.0, 0.0], [0.0, 12.272, 0.0], [0.0, 0.0, 34.214]], "sites_fractional": [["Ga", 0.0185, 0.0316, 0.4388], ["Ga", 0.2805, 0.2798, 0.4464], ["Ga", 0.0189, 0.5324, 0.449], ["Ga", 0.2845, 0.791, 0.4474], ["Ga", 0.4114, 0.9403, 0.4823], ["Ga", 0.7486, 0.2644, 0.4362], ["Ga", 0.4605, 0.514, 0.4521], ["Ga", 0.7006, 0.7605, 0.4677], ["Sb", 0.1258, 0.3874, 0.4043], ["Sb", 0.3841, 0.1192, 0.4094], ["Sb", 0.126, 0.877, 0.4023], ["Sb", 0.3768, 0.6452, 0.4001], ["Sb", 0.6108, 0.3962, 0.4046], ["Sb", 0.8702, 0.1278, 0.3973], ["Sb", 0.612, 0.8846, 0.4107], ["Sb", 0.8716, 0.6331, 0.4012], ["Ga", 0.0051, 0.2576, 0.358], ["Ga", 0.2565, 0.0067, 0.3603], ["Ga", 0.9994, 0.7489, 0.3582], ["Ga", 0.2523, 0.5066, 0.3591], ["Ga", 0.4976, 0.2501, 0.3617], ["Ga", 0.7443, 0.9903, 0.3592], ["Ga", 0.5107, 0.7592, 0.358], ["Ga", 0.7516, 0.5028, 0.3589], ["Sb", 0.125, 0.125, 0.3138], ["Sb", 0.375, 0.375, 0.3138], ["Sb", 0.125, 0.625, 0.3138], ["Sb", 0.375, 0.875, 0.3138], ["Sb", 0.625, 0.125, 0.3138], ["Sb", 0.875, 0.375, 0.3138], ["Sb", 0.625, 0.625, 0.3138], ["Sb", 0.875, 0.875, 0.3138], ["Ga", 0.0, 0.0, 0.269], ["Ga", 0.25, 0.25, 0.269], ["Ga", 0.0, 0.5, 0.269], ["Ga", 0.25, 0.75, 0.269], ["Ga", 0.5, 0.0, 0.269], ["Ga", 0.75, 0.25, 0.269], ["Ga", 0.5, 0.5, 0.269], ["Ga", 0.75, 0.75, 0.269], ["Sb", 0.125, 0.375, 0.2242], ["Sb", 0.375, 0.125, 0.2242], ["Sb", 0.125, 0.875, 0.2242], ["Sb", 0.375, 0.625, 0.2242], ["Sb", 0.625, 0.375, 0.2242], ["Sb", 0.875, 0.125, 0.2242], ["Sb", 0.625, 0.875, 0.2242], ["Sb", 0.875, 0.625, 0.2242], ["Ga", 0.0, 0.25, 0.1793], ["Ga", 0.25, 0.0, 0.1793], ["Ga", 0.0, 0.75, 0.1793], ["Ga", 0.25, 0.5, 0.1793], ["Ga", 0.5, 0.25, 0.1793], ["Ga", 0.75, 0.0, 0.1793], ["Ga", 0.5, 0.75, 0.1793], ["Ga", 0.75, 0.5, 0.1793], ["Sb", 0.125, 0.125, 0.1345], ["Sb", 0.375, 0.375, 0.1345], ["Sb", 0.125, 0.625, 0.1345], ["Sb", 0.375, 0.875, 0.1345], ["Sb", 0.625, 0.125, 0.1345], ["Sb", 0.875, 0.375, 0.1345], ["Sb", 0.625, 0.625, 0.1345], ["Sb", 0.875, 0.875, 0.1345], ["Ga", 0.0158, 0.9831, 0.0904], ["Ga", 0.2555, 0.2458, 0.0904], ["Ga", 0.9968, 0.5069, 0.0914], ["Ga", 0.2489, 0.7478, 0.0865], ["Ga", 0.497, 0.0018, 0.0887], ["Ga", 0.7492, 0.2475, 0.0898], ["Ga", 0.5166, 0.4849, 0.0901], ["Ga", 0.7475, 0.7491, 0.0876], ["Sb", 0.1166, 0.3694, 0.0517], ["Sb", 0.3831, 0.1352, 0.0429], ["Sb", 0.1246, 0.8723, 0.0348], ["Sb", 0.3744, 0.5973, 0.0488], ["Sb", 0.6281, 0.3568, 0.0401], ["Sb", 0.8836, 0.1115, 0.0529], ["Sb", 0.6264, 0.884, 0.0428], ["Sb", 0.8771, 0.6218, 0.0435], ["Ga", 0.019, 0.2195, 0.0091], ["Ga", 0.2362, 0.0373, 0.9964], ["Ga", 0.9458, 0.7802, 0.9947], ["Ga", 0.2599, 0.4516, 0.0056], ["Ga", 0.4674, 0.2757, 0.9798], ["Ga", 0.7905, 0.0054, 0.9968], ["Ga", 0.4947, 0.735, 0.0115], ["Ga", 0.8004, 0.4522, 0.0026], ["N", 0.0593, 0.2145, 0.7706], ["Si", 0.6813, 0.9945, 0.8018], ["Si", 0.8081, 0.2475, 0.9467], ["N", 0.6938, 0.7247, 0.7494], ["N", 0.6148, 0.1922, 0.7129], ["N", 0.8104, 0.945, 0.813], ["Si", 0.5499, 0.9833, 0.8777], ["N", 0.0749, 0.4277, 0.5674], ["N", 0.1045, 0.0773, 0.4775], ["N", 0.7942, 0.109, 0.955], ["Si", 0.7807, 0.9848, 0.6756], ["Si", 0.5946, 0.4148, 0.6048], ["N", 0.792, 0.2576, 0.4854], ["N", 0.7887, 0.6729, 0.499], ["N", 0.4772, 0.493, 0.8345], ["Si", 0.3225, 0.7533, 0.8031], ["Si", 0.3308, 0.8798, 0.6302], ["Si", 0.5595, 0.0897, 0.68], ["N", 0.9084, 0.4717, 0.4838], ["N", 0.9034, 0.2586, 0.8254], ["Si", 0.5306, 0.67, 0.6738], ["Si", 0.1139, 0.8927, 0.8633], ["Si", 0.2055, 0.0419, 0.6328], ["Si", 0.1972, 0.4117, 0.7876], ["N", 0.4359, 0.1107, 0.704], ["Si", 0.9382, 0.4486, 0.5766], ["Si", 0.2054, 0.2486, 0.9493], ["N", 0.5053, 0.6531, 0.8816], ["N", 0.6989, 0.3417, 0.8032], ["N", 0.92, 0.0147, 0.5632], ["N", 0.8767, 0.5919, 0.8879], ["Si", 0.9218, 0.6125, 0.8406], ["N", 0.6224, 0.7181, 0.64], ["N", 0.6359, 0.9515, 0.6766], ["N", 0.6406, 0.0804, 0.8944], ["N", 0.2708, 0.9542, 0.668], ["Si", 0.7931, 0.4487, 0.6557], ["Si", 0.4868, 0.232, 0.7289], ["N", 0.6923, 0.138, 0.8058], ["Si", 0.2088, 0.198, 0.5354], ["N", 0.0114, 0.8909, 0.6846], ["N", 0.0506, 0.665, 0.829], ["N", 0.656, 0.2977, 0.5898], ["Si", 0.1624, 0.5372, 0.5626], ["N", 0.2788, 0.3035, 0.7747], ["N", 0.3862, 0.6355, 0.5668], ["N", 0.7009, 0.7133, 0.9225], ["N", 0.1256, 0.6754, 0.5601], ["Si", 0.7271, 0.5984, 0.7173], ["Si", 0.5848, 0.5584, 0.8557], ["Si", 0.9352, 0.2088, 0.8712], ["N", 0.0723, 0.2014, 0.8583], ["Si", 0.8696, 0.9641, 0.8596], ["N", 0.5873, 0.5306, 0.5748], ["Si", 0.5855, 0.903, 0.5504], ["N", 0.7981, 0.8956, 0.715], ["Si", 0.3146, 0.4014, 0.5079], ["Si", 0.7473, 0.2242, 0.7086], ["N", 0.9845, 0.8967, 0.8457], ["N", 0.8554, 0.3516, 0.5537], ["N", 0.0792, 0.5324, 0.6772], ["N", 0.7407, 0.4995, 0.9551], ["N", 0.1165, 0.3505, 0.9363], ["N", 0.3624, 0.4041, 0.4604], ["Si", 0.4012, 0.3039, 0.5791], ["Si", 0.1184, 0.7328, 0.5138], ["N", 0.8026, 0.1189, 0.6816], ["N", 0.6638, 0.9165, 0.5913], ["Si", 0.788, 0.0003, 0.5888], ["N", 0.2154, 0.4862, 0.7469], ["Si", 0.9941, 0.1195, 0.5876], ["Si", 0.1889, 0.2026, 0.7513], ["N", 0.4228, 0.4004, 0.5426], ["Si", 0.9921, 0.9359, 0.6395], ["Si", 0.0807, 0.7118, 0.7802], ["N", 0.9813, 0.8222, 0.7655], ["N", 0.2576, 0.1716, 0.9106], ["N", 0.4306, 0.3554, 0.7099], ["Si", 0.0871, 0.5088, 0.7264], ["N", 0.2676, 0.0678, 0.5284], ["N", 0.1752, 0.7928, 0.8831], ["Si", 0.1182, 0.7395, 0.6062], ["Si", 0.6497, 0.8654, 0.7215], ["Si", 0.8523, 0.3614, 0.5043], ["Si", 0.9079, 0.5982, 0.5064], ["N", 0.905, 0.2867, 0.9113], ["N", 0.4554, 0.5921, 0.5006], ["Si", 0.9772, 0.3696, 0.9434], ["N", 0.4862, 0.2315, 0.782], ["N", 0.2852, 0.4464, 0.6746], ["Si", 0.325, 0.0051, 0.8407], ["Si", 0.7491, 0.4688, 0.8047], ["N", 0.4684, 0.9623, 0.5359], ["N", 0.66, 0.8272, 0.5198], ["N", 0.1086, 0.5864, 0.8988], ["N", 0.2933, 0.6489, 0.842], ["N", 0.0547, 0.8628, 0.6015], ["N", 0.9341, 0.733, 0.9411], ["Si", 0.9723, 0.2713, 0.7352], ["N", 0.8294, 0.5691, 0.6831], ["N", 0.3498, 0.986, 0.9535], ["N", 0.0918, 0.8769, 0.5217], ["Si", 0.175, 0.4671, 0.6476], ["Si", 0.8859, 0.2146, 0.6588], ["N", 0.5669, 0.1146, 0.6339], ["Si", 0.3673, 0.4373, 0.9396], ["N", 0.193, 0.0021, 0.8607], ["N", 0.2423, 0.0829, 0.7409], ["Si", 0.6349, 0.4252, 0.934], ["N", 0.5852, 0.9377, 0.8331], ["N", 0.0632, 0.0563, 0.6258], ["N", 0.9043, 0.4661, 0.6254], ["N", 0.2357, 0.2858, 0.4994], ["N", 0.3587, 0.447, 0.8897], ["Si", 0.935, 0.867, 0.7217], ["Si", 0.9067, 0.8432, 0.8066], ["N", 0.5301, 0.7819, 0.7072], ["Si", 0.3758, 0.0964, 0.92], ["Si", 0.8112, 0.8071, 0.9341], ["N", 0.021, 0.6064, 0.7536], ["N", 1.0, 0.223, 0.6879], ["Si", 0.7534, 0.5805, 0.9138], ["N", 0.1041, 0.3987, 0.82], ["N", 0.6775, 0.2888, 0.932], ["Si", 0.2902, 0.3825, 0.7193], ["N", 0.8962, 0.2057, 0.6092], ["Si", 0.3786, 0.0502, 0.5624], ["Si", 0.3284, 0.6338, 0.5194], ["N", 0.586, 0.5829, 0.7118], ["Si", 0.7483, 0.6652, 0.7901], ["Si", 0.4171, 0.4389, 0.6629], ["Si", 0.1406, 0.4938, 0.9345], ["Si", 0.4344, 0.3702, 0.8546], ["N", 0.1421, 0.1584, 0.9809], ["Si", 0.7689, 0.0486, 0.9113], ["N", 0.242, 0.5179, 0.5218], ["N", 0.7586, 0.6806, 0.5845], ["N", 0.0836, 0.1981, 0.5616], ["Si", 0.764, 0.7504, 0.5405], ["N", 0.8462, 0.7193, 0.8175], ["Si", 0.4323, 0.8811, 0.9434], ["Si", 0.3658, 0.2501, 0.809], ["N", 0.8909, 0.3201, 0.982], ["Si", 0.6593, 0.6135, 0.6083], ["N", 0.8008, 0.9135, 0.9008], ["N", 0.9192, 0.5711, 0.5548], ["N", 0.8362, 0.24, 0.7481], ["N", 0.2653, 0.2724, 0.5754], ["Si", 0.1939, 0.1422, 0.8659], ["N", 0.819, 0.865, 0.9803], ["N", 0.2977, 0.9912, 0.5979], ["N", 0.6043, 0.9307, 0.7636], ["N", 0.9909, 0.6733, 0.6244], ["Si", 0.7954, 0.2353, 0.7958], ["N", 0.4588, 0.1722, 0.5695], ["N", 0.2515, 0.7314, 0.4965], ["Si", 0.16, 0.6705, 0.8627], ["Si", 0.4746, 0.5348, 0.5472], ["Si", 0.1335, 0.2437, 0.6714], ["N", 0.6723, 0.5814, 0.8183], ["N", 0.7216, 0.1178, 0.5726], ["N", 0.2938, 0.1426, 0.8279], ["N", 0.263, 0.5255, 0.9562], ["N", 0.2086, 0.7503, 0.7777], ["Si", 0.5849, 0.2066, 0.9057], ["N", 0.9841, 0.4123, 0.7389], ["N", 0.6733, 0.4909, 0.6362], ["Si", 0.1348, 0.3125, 0.5874], ["Si", 0.5041, 0.876, 0.7975], ["Si", 0.5925, 0.168, 0.5915], ["N", 0.0274, 0.6547, 0.4866], ["Si", 0.3003, 0.0698, 0.6968], ["N", 0.5351, 0.8785, 0.9101], ["Si", 0.9807, 0.6149, 0.9208], ["Si", 0.5923, 0.8612, 0.6328], ["N", 0.3167, 0.3252, 0.9696], ["N", 0.8677, 0.0911, 0.8782], ["N", 0.255, 0.7547, 0.6229], ["Si", 0.9571, 0.5696, 0.6555], ["N", 0.4315, 0.59, 0.651], ["N", 0.5034, 0.4211, 0.9528], ["N", 0.7845, 0.5407, 0.7591], ["Si", 0.1609, 0.9928, 0.508], ["Si", 0.3329, 0.6351, 0.614], ["N", 0.6603, 0.4954, 0.8902], ["N", 0.544, 0.2723, 0.8615], ["N", 0.1848, 0.2934, 0.713], ["N", 0.0019, 0.5072, 0.9525], ["N", 0.4636, 0.3727, 0.6204], ["N", 0.1238, 0.3393, 0.6353], ["N", 0.895, 0.7932, 0.5539], ["Si", 0.5476, 0.6942, 0.7456], ["Si", 0.5606, 0.7397, 0.9169], ["Si", 0.5974, 0.2438, 0.8138], ["N", 0.8873, 0.4943, 0.8156], ["N", 0.4651, 0.7526, 0.9584], ["N", 0.4692, 0.7374, 0.7852], ["Si", 0.8997, 0.6797, 0.5853], ["Si", 0.7849, 0.247, 0.5786], ["N", 0.4782, 0.1792, 0.9364], ["Si", 0.9259, 0.51, 0.7671], ["N", 0.4617, 0.856, 0.6238], ["N", 0.8477, 0.9566, 0.6326], ["N", 0.7944, 0.3197, 0.6741], ["Si", 0.0422, 0.2759, 0.8159], ["N", 0.2254, 0.5387, 0.6086], ["Si", 0.9898, 0.8926, 0.5581], ["N", 0.2336, 0.1522, 0.6603], ["N", 0.4198, 0.0349, 0.8774], ["N", 0.3694, 0.8935, 0.8139], ["Si", 0.3914, 0.5737, 0.8644]]}, "definitions": "The barrier for holes is the channel's valence edge less the insulator's, and that for electrons is the insulator's conduction edge less the channel's. By our own rule, the glass's valence edge passes over one filled level for every 20 anions, which in oxides usually puts it 0.2 to 0.7 eV under the highest, and with nitrogen can put it further. Its conduction edge passes over up to as many empty levels that are spread over fewer than ten atoms.", "notes_on_the_results": {"why_null": "Most of this design's stacks have no gap, so charge can cross their interfaces and pin the line-up. The mean barriers are left null, as are those of each stack with no gap."}, "run_times": ["r²SCAN and HSE06 on the channel's crystal in our DFT code (8 atoms): 64 s on 16 vCPUs (AMD EPYC).", "melt, quench and vibrations of the glass with PET-MAD, 6 runs (133 atoms): 1,193 to 2,616 s each on 4 vCPUs (AMD EPYC, Intel Xeon).", "r²SCAN relaxation of the glass in our DFT code, 4 runs (133 atoms): 79 to 290 s each on 16 vCPUs (AMD EPYC, Intel Xeon).", "levels of the glass in our DFT code, once with HSE06 and twice with dielectric-dependent PBE0, 4 runs (133 atoms): 159 to 554 s each on 16 vCPUs (AMD EPYC).", "r²SCAN relaxation of the glass in our DFT code, with no result, 2 runs: 426 to 489 s each on 16 vCPUs (AMD EPYC, Intel Xeon).", "melt and quench of the insulator on the channel with PET-MAD, 10 runs (299 atoms): 1,429 to 2,260 s each on 16 vCPUs (AMD EPYC).", "r²SCAN relaxation of the stack in our DFT code, 10 runs (299 atoms): 263 to 750 s each on 16 vCPUs (AMD EPYC, Intel Xeon)."]}